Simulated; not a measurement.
{"formula": "Yb2Ge", "space_group": "Pnma", "property": "plasma frequency and Fermi velocity", "method": {"name": "r²SCAN", "program": "The DFT code and BoltzTraP2 26.3.1", "known_error": "In our tests on 28 metals, its plasma frequencies missed the measured ones by 13% in the median and were mostly too high, most of all in the magnets Fe and FeSn, at 1.7 and 2.6 times the measured."}, "notes": ["BoltzTraP2 interpolated the bands from 300 irreducible k-points. The sums over the Fermi surface are at 300 K, without spin–orbit coupling. The plasma frequency is Drude's, unscreened. All electrons are taken to have one mean free path λ, which isn't calculated. Correlations that make electrons heavier are left out.", "The remaining notes are on the crystal's structure and ground state.", "r²SCAN binds trivalent Yb too weakly, by about 0.6 eV for each Yb atom beyond its usual error, and divalent YbCl₂ by 0.4, in our tests against measurement. It also puts Yb's filled 4f levels too high, which narrows the gap of a compound of divalent Yb or closes it."], "caution": "The crystal's structure or ground state is in some doubt; see the notes after the results.", "structure": {"cell": {"a": 7.314, "b": 4.703, "c": 8.976}, "sites": [["Yb", "4c", 0.0246, 0.25, 0.1816], ["Yb", "4c", 0.1543, 0.25, 0.5725], ["Ge", "4c", 0.2463, 0.25, 0.8907]], "relaxed_in": "r²SCAN", "starting_structure": "a measured one from the Crystallography Open Database"}, "values": {"plasma_frequency_eV": 0.94, "rms_fermi_velocity_1e5_m_per_s": 1.57, "resistivity_times_mean_free_path_1e-16_ohm_m2": 115, "lowest_plasma_frequency_eV": 0.77, "highest_plasma_frequency_eV": 1.04, "resistivity_times_mean_free_path_along_best_axis_1e-16_ohm_m2": 94.4, "resistivity_times_mean_free_path_along_worst_axis_1e-16_ohm_m2": 130}, "ground_state": {"method": "r²SCAN", "program": "dft", "energy_above_hull_meV_per_atom": 0, "magnetic_order": "none"}, "notes_on_the_results": {"notes": ["The plasma frequency is 1.04 eV along b, 0.98 along c and 0.77 along a, with a root mean square of 0.94. On their own k-mesh, these sums have 0.35 states per eV and atom at the Fermi level.", "The resistivity times λ is 94.4 × 10⁻¹⁶ Ω m² along b, 128 along a and 130 along c, with a harmonic mean of 115.", "The remaining notes are on the crystal's structure and ground state.", "Its volume ends 6% smaller than in the measured structure from which it began, which is beyond the usual error.", "Learned potentials relaxed some other structures of this formula and put them higher, and DFT didn't calculate them, so one may still be lower.", "Spin–orbit coupling takes the ground state's density of states at the Fermi level from 0.42 to 3.97 per eV per atom. So large a change may come from a sharp peak, and is then unreliable."]}, "run_times": {"this_property": ["r²SCAN single point with band energies, 5 runs (12 atoms, 144 k-points): from 10 s (bands at 54 k-points) to 47 s (bands at 320 k-points) on 16 vCPUs (AMD EPYC), summing to 2.5 min.", "BoltzTraP2, band interpolation and Boltzmann transport, 3 runs (12 atoms, 60 bands): from 7 s (54 irreducible k-points) to 9 s (132 irreducible k-points) on 4 vCPUs (AMD EPYC), summing to 23 s.", "Together these used 41 vCPU-minutes."]}}